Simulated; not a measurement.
{"formula": "Co3B7O13Br", "space_group": "F222", "property": "surface energy and band edges", "of": {"face": "(0 1 1)", "termination": "half a plane of O, with 0.5 B (out of BO) at 0.38 Å, half a plane of O at 0.71 Å, half a plane of O at 0.91 Å, half a plane of Co2B2 at 1.15 Å, half a plane of O at 1.38 Å, half a plane of O at 1.57 Å, B0.5O (out of BO) at 1.90 Å, half a plane of O at 2.28 Å and 2 O at 2.59 Å beneath it as cut"}, "method": {"name": "r²SCAN+U (U = 2.3 eV on Co) on a slab", "program": "dft"}, "notes": ["The cut isn't flat, but goes round some atoms.", "In the slab's middle, the orbitals that have a U started from the crystal's own filling. Near its faces they went on from a thinner slab's, which had started from that too. The free atoms were slightly shaken. The outer ions' other fillings weren't searched, and one may lie lower.", "The slab is bare and stoichiometric. A learned potential (PET-OMat) chose its cut and starting positions, from which r²SCAN+U relaxed it, with its middle held.", "The remaining notes are on the crystal's structure and ground state.", "In our tests on oxides, the gap in r²SCAN with a U missed measured ones by 0.5 eV on average, and was about as often too wide as too narrow.", "r²SCAN+U can choose the wrong magnetic order, or give one to a crystal that really has none.", "With a U, an order of the d orbitals can distort a crystal far more than it really does."], "caution": "Some of these results are doubtful; see the notes after them.", "values": {"surface_energy_J_per_m2": null, "ionisation_energy_eV": null, "electron_affinity_eV": null}, "structure": {"cell": {"a": 12.067, "b": 12.085, "c": 12.095}, "sites": [["Co", "8e", 0.2411, 0, 0], ["Co", "8f", 0, 0.2646, 0], ["Co", "8g", 0, 0, 0.242], ["B", "8h", 0.25, 0.25, 0.0002], ["B", "8i", 0.25, 0.5004, 0.25], ["B", "8j", 0.0003, 0.25, 0.25], ["B", "16k", 0.17, 0.1693, 0.33], ["B", "16k", 0.1695, 0.1704, 0.8304], ["O", "4c", 0.25, 0.25, 0.25], ["O", "4d", 0.25, 0.25, 0.75], ["O", "16k", 0.0697, 0.1532, 0.7694], ["O", "16k", 0.0702, 0.2304, 0.3469], ["O", "16k", 0.1528, 0.0695, 0.269], ["O", "16k", 0.1525, 0.2311, 0.9304], ["O", "16k", 0.2304, 0.0702, 0.847], ["O", "16k", 0.2309, 0.1525, 0.4301], ["Br", "4a", 0, 0, 0], ["Br", "4b", 0, 0, 0.5]], "relaxed_in": "r²SCAN+U (U = 2.3 eV on Co)", "starting_structure": "a calculated one from the Materials Cloud three-dimensional crystals database, as copied in the data set Massive Atomic Diversity", "slab": {"atoms": 240, "thickness_A": 21.4, "surface_cell": {"a": 8.55, "b": 12.07, "gamma": 90.0}}}, "ground_state": {"method": "r²SCAN+U", "program": "dft", "energy_above_hull_meV_per_atom": 9, "magnetic_order": "antiferromagnetic"}, "notes_on_the_results": {"notes": ["The slab, or the cell that it's set against, may not have kept the crystal's state of spins and orbitals. More than 3.5 Å below the face, neighbouring atoms move 0.5 Å against each other as the slab relaxes, so it may no longer be a piece of this crystal. So its figures are unreliable, and none is given as a value.", "The cut breaks 7.8 B–O (1.46 to 1.68 Å), 5.8 Co–O (2.04 to 2.06 Å) and 3.9 Co–Br (2.93 to 3.20 Å) bonds per nm², for the two new faces together.", "The remaining notes are on the crystal's structure and ground state.", "The crystal's relaxation began in space group F-43c with 48 atoms in the primitive cell, and didn't keep that symmetry.", "The crystal lies 9 meV per atom above another structure of this formula, in space group Pca2_1."], "on_the_method": {"known_error": "None applies, since it gives no value."}}, "run_times": {"this_property": ["The learned potential PET-OMat, first guess at the structure, which DFT may not use (48 atoms): 19 s on 4 vCPUs (AMD EPYC).", "The learned potential PET-OMat, screening and relaxations of candidate slabs, 8 runs: from 7 s (at most 96 atoms) to 18 min (at most 200 atoms, 8 faces) on 16 vCPUs, summing to 51 min.", "r²SCAN+U relaxation in a fixed cell, 9 runs (spin-polarised): from 3.6 min (96 atoms, 4 k-points, cell with vacuum, 9 steps) to 27 min (240 atoms, 4 k-points, cell with vacuum, 11 steps) on 16 vCPUs, summing to 97 min.", "r²SCAN+U single point, 17 runs (spin-polarised): from 48 s (48 atoms, 36 k-points) to 47 min (144 atoms, 49 k-points, cell with vacuum) on 16 vCPUs, summing to 2.7 h.", "r²SCAN+U single point, 2 runs (144 atoms, 49 k-points, spin-polarised, cell with vacuum): 30 to 48 min each on 32 vCPUs.", "r²SCAN+U single point with band energies, 3 runs (spin-polarised): from 25 s (48 atoms, 16 k-points, bands at 1 k-point) to 25 min (240 atoms, 6 k-points, bands at 17 k-points, cell with vacuum) on 16 vCPUs, summing to 40 min.", "HSE06 single point with band energies (48 atoms, 16 k-points, bands at 2 k-points, spin-polarised): 3.4 min on 16 vCPUs (AMD EPYC).", "Together these used 136 vCPU-hours.", "These runs were for 6 cuts of its faces together."]}}